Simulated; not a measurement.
{"formula": "KVBr4", "space_group": "P-1", "property": "refractive index and optical absorption", "method": {"name": "r²SCAN+U+rVV10 by independent particles, moved to HSE06's gap, without excitons, local fields, phonons or spin–orbit coupling", "program": "dft", "known_error": "We have no test on magnets, and in our tests on 54 other crystals with direct gaps over 1.2 eV, it missed the refractive index measured below the gap by 3% on average."}, "notes": ["In a magnet one shift for all transitions is crude, and those within an ion's own shell, which colour many such crystals, are missing. Local fields would lower the index and the absorption most for light polarised perpendicular to its layers. In our tests on four layered semiconductors, that index less the one within the layers was 0.2 to 0.6 too high, so a large birefringence may be half the real one, and a small one many times too small or of the wrong sign.", "HSE06 can hold up moments and open a false gap in a compound that is really a metal, as many with one d electron or a mixed valence are.", "The onsets share the error of HSE06's gap. In our tests on 44 magnetic insulators of 3d metals, HSE06 missed the measured gap, mostly an edge of absorption, by 0.7 eV on average, and was usually too wide.", "Coordinates of k are in the reciprocal axes of the conventional cell.", "The remaining notes are on the crystal's structure and ground state.", "In our tests on five chlorides and bromides, the gap in r²SCAN with a U was up to 1.5 eV too narrow.", "r²SCAN+U+rVV10 can choose the wrong magnetic order, or give one to a crystal that really has none.", "With a U, an order of the d orbitals can distort a crystal far more than it really does."], "caution": "The crystal's structure or ground state is in some doubt; see the notes after the results.", "structure": {"cell": {"a": 3.877, "b": 6.351, "c": 8.033, "alpha": 107.75, "beta": 90.2, "gamma": 106.91}, "sites": [["K", "1a", 0, 0, 0], ["V", "1f", 0.5, 0, 0.5], ["Br", "2i", 0.1221, 0.2369, 0.4234], ["Br", "2i", 0.3665, 0.7245, 0.192]], "relaxed_in": "r²SCAN+U+rVV10 (U = 1 eV on V)", "starting_structure": "a calculated one from the Alexandria database"}, "values": {"refractive_index_at_long_wavelengths": 1.96, "electronic_permittivity": 3.82, "refractive_index_at_589_nm": 2.08, "refractive_index_at_589_nm_by_polarisation": {"at 48° from b": 1.9, "at 26° from a": 2.11, "at 44° from c": 2.2}, "birefringence_at_long_wavelengths": 0.191, "birefringence_at_589_nm": 0.303, "abbe_number": null, "onset_of_direct_absorption_at_1_per_μm_eV": 2.47, "onset_above_band_gap_eV": 0.06, "onset_of_direct_absorption_at_10_per_μm_eV": 3.34, "direct_absorption_at_589_nm_per_μm": 0, "efficiency_of_an_ideal_solar_cell_0.5_μm_thick_by_direct_absorption_percent": 12.3}, "ground_state": {"method": "r²SCAN+U+rVV10", "program": "dft", "energy_above_hull_meV_per_atom": 51, "magnetic_order": "ferromagnetic", "kind_of_order_is_decided_in_this_method": false}, "notes_on_the_results": {"notes": ["Every transition is moved up by 1.12 eV, which makes the least direct gap 2.46 eV, as in HSE06. The band gap in HSE06 is 2.41 eV, and without phonons nothing is absorbed between the two.", "The transition across r²SCAN+U+rVV10's least direct gap, at a point near k = (0.05, −0.23, 0.57), is weak: its Kane energy 2|p|²/m is 0.02 eV, as a mean over polarisations. No transition at that point up to 3.0 eV higher has a mean Kane energy of 1 eV.", "Some polarisation reaches 1 per μm at 2.46 eV, and at 3.05 eV all of them do, a spread of 0.59 eV. The first polarisation lies at 46° from c and the last at 44° from b, 78° apart. In between, the strongest absorption falls back to 2.0 per μm, at 2.63 eV.", "Up to 9 eV, the mean ε₂, smoothed by 0.1 eV, has peaks of 1.1 at 2.8 eV and 3.3 at 6.2 eV.", "The mean index rises by 0.1388 from 656 to 486 nm, for an Abbe number of 7.8, which doesn't count, since the crystal absorbs at or near those wavelengths.", "Sunlight (AM1.5G) offers 7.4 mA/cm² above the band gap of 2.41 eV, of which a film 500 nm thick on a mirror, with no reflection at its front, absorbs 6.4 by direct transitions. With only the radiative loss of a perfect absorber with that gap, a film's efficiency would be 12.3%.", "The remaining notes are on the crystal's structure and ground state.", "The crystal's relaxation began in space group C2/m with 6 atoms in the primitive cell, and didn't keep that symmetry.", "The magnetic order is undecided, since the lowest states are too close to rank with confidence.", "The gap depends on the order: in r²SCAN+U+rVV10 and on the same k-points, another state, with opposed spins and no net moment, has a gap that is 0.08 eV wider."]}, "run_times": {"this_property": ["HSE06 single point with band energies (6 atoms, 48 k-points, bands at 4 k-points, spin-polarised): 37 s on 16 vCPUs (Intel Xeon).", "r²SCAN+U+rVV10 single point with independent-particle optics (6 atoms, 240 k-points, 120-point k-mesh for the optics, 64 bands, k·p interpolation between the k-points, spin-polarised): 34 s on 16 vCPUs (Intel Xeon).", "r²SCAN+U+rVV10 single point with independent-particle optics (6 atoms, 240 k-points, 1 k-point for the optics, 16 empty bands, spin-polarised): 50 s on 16 vCPUs (Intel Xeon).", "Together these used 32 vCPU-minutes."]}}